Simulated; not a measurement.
{"title": "La dissolved in Ni₂Si", "series": ["Guests in Ni₂Si, on the Ni site", "Guests in Ni₂Si, on the Si site", "La in silicides, on a metal's site", "La in silicides, on a non-metal's site"], "method": "Plane-wave PAW DFT in our DFT code, in a neutral periodic cell of the ideal crystal, of fixed size, at 0 K, with no zero-point energy or spin–orbit coupling. The learned potential PET-OMat-S 1.0 proposed starting structures, and gives none of the values. r²SCAN relaxed them with quicker settings: a 2×2×2 k-mesh, a smearing of 0.2 eV, coarser grids, larger cores for a host's late metals, and plane waves that fade out around 390 eV. r²SCAN's energies are single points at those structures, on a 7×7×6 mesh (interpolated from a coarser one) with that cutoff at 510 eV and a search for lower electronic and magnetic states, and are extrapolated from a smearing of 0.1 eV to none. PBEsol, RPBE and optB86b-vdW gave single points on the coarse mesh, with spin only where r²SCAN has moments and with those structures stretched to each one's own lattice, and take r²SCAN's correction for the mesh.", "definitions": "A solution energy is that of putting one guest atom in the crystal, and is positive where that costs energy. The guest comes from double hexagonal close-packed La. A removed host atom goes to a reservoir at either of two limits. Each is where the host meets that pure element (face-centred cubic Ni; diamond-cubic Si) or, if that comes first, where the other element's vacancies cost nothing. Each method has its own limits, which are named as in r²SCAN. These are outer bounds, which ignore antisites, the host's other compounds and any that the guest would form. A relaxation volume is by how much the defect would swell the crystal at a fixed shape (which the bulk modulus also assumes), from the cell's pressure. The strain energy is roughly what that swelling would take off the solution energy, and hasn't been taken off. A route's highest saddle includes the making of any vacancy, and so is its activation energy in equilibrium, along its easiest direction. Routes and sites that aren't listed aren't compared, and may be lower.", "known_errors": "These solution energies haven't been checked against measurements. In compounds, activation energies were on average 51% off the measured ones, and 9 of 10 were too high. That misses our mark for the values. In tests, a final mesh 1.6 times as dense moved 9 solution energies by 0.03 eV on average (0.9% of their size, and 0.06 eV at most). Cells of twice the size moved 15 solution energies by 0.05 eV on average (1.4% of their size, and 0.19 eV at most). VASP in our DFT code's place moved 9 solution energies by 0.01 eV on average (0.3% of their size, and 0.03 eV at most).", "doubts": ["Some of these results are doubtful; see the notes after them."], "host": {"name": "Ni₂Si", "structure": "Co₂Si type", "space_group": "Pnma (62)", "r²SCAN lattice constants, Å": [4.93, 3.698, 7.01], "r²SCAN bulk modulus, GPa": 219, "supercell": "96 sites, at least 10.19 Å from their images", "formation energy, eV per atom": {"r²SCAN": -0.53, "PBEsol": -0.62, "RPBE": -0.51, "optB86b-vdW": -0.54}, "r²SCAN mean Bader charges, e": {"Ni": -0.28, "Si": 0.56}, "r²SCAN chemical potentials, in eV from the pure elements'": {"Ni-rich": {"Ni": 0.0, "Si": -1.58}, "Si-rich": {"Ni": -0.79, "Si": 0.0}}}, "sites": {"on the Ni site": {"solution energy, eV": {"against pure Ni": {"r²SCAN": 4.64, "PBEsol": 4.4, "RPBE": 3.77, "optB86b-vdW": 3.96}, "Ni-rich": {"r²SCAN": 4.64, "PBEsol": 4.4, "RPBE": 3.77, "optB86b-vdW": 3.96}, "Si-rich": {"r²SCAN": 3.85, "PBEsol": 3.46, "RPBE": 3.0, "optB86b-vdW": 3.15}}, "agreement": "r²SCAN, PBEsol, RPBE and optB86b-vdW put its value against pure Ni from 3.77 to 4.64 eV, a spread of 19% of r²SCAN's value.", "in r²SCAN": {"guest's nearest atoms' distances, Å": {"Ni": [2.66, 2.66, 2.71, 2.73, 2.78, 2.78, 2.78, 2.81, 3.2, 3.2], "Si": [2.73, 2.73, 2.75, 2.82, 2.82, 3.31]}, "guest's Bader charge, e": 1.1, "guest's Bader volume, Å³": 16.1, "guest's moment, μB": 0.0, "relaxation volume, Å³": 25.8, "those distances in the perfect crystal, Å": {"Si": [2.32, 2.32, 2.39, 2.55, 2.55], "Ni": [2.54, 2.54, 2.54, 2.54, 2.56, 2.61, 2.69, 2.69]}, "guest's distance from the site, Å": 0.1, "largest move of a host atom, Å": 0.5, "strain energy of the fixed cell, eV": 0.44, "atoms around the guest (x y z from it, Å)": "Ni 1.62 1.86 -1.00; Ni 1.62 -1.87 -1.00; Ni 2.60 0.00 0.77; Si -1.71 2.02 -0.65; Si -1.71 -2.02 -0.65; Ni 0.77 0.00 2.61; Si 1.15 0.00 -2.50; Ni -2.68 0.00 0.72; Ni -1.14 1.90 1.68; Ni -1.14 -1.90 1.68; Ni -2.19 0.00 -1.76; Si 1.38 1.97 1.47; Si 1.38 -1.97 1.47; Ni -0.46 1.73 -2.64; Ni -0.46 -1.74 -2.64; Si -1.57 0.00 2.91", "each Wyckoff site's energy over the lowest, with the quicker settings, eV": [["4c", 0.0], ["4c", 0.45]]}}, "on the Si site": {"solution energy, eV": {"against pure Si": {"r²SCAN": 3.72, "PBEsol": 3.64, "RPBE": 3.17, "optB86b-vdW": 3.13}, "Ni-rich": {"r²SCAN": 2.14, "PBEsol": 1.76, "RPBE": 1.63, "optB86b-vdW": 1.52}, "Si-rich": {"r²SCAN": 3.72, "PBEsol": 3.64, "RPBE": 3.17, "optB86b-vdW": 3.13}}, "agreement": "r²SCAN, PBEsol, RPBE and optB86b-vdW put its value against pure Si from 3.13 to 3.72 eV, a spread of 16% of r²SCAN's value.", "in r²SCAN": {"guest's nearest atoms' distances, Å": {"Ni": [2.5, 2.5, 2.58, 2.58, 2.58, 2.6, 2.64, 2.76, 2.79, 2.79, 3.13], "Si": [3.16, 3.16, 3.17, 3.17]}, "guest's Bader charge, e": 1.02, "guest's Bader volume, Å³": 16.2, "guest's moment, μB": 0.0, "relaxation volume, Å³": 20.0, "those distances in the perfect crystal, Å": {"Ni": [2.29, 2.29, 2.29, 2.3, 2.32, 2.32, 2.39, 2.55, 2.55, 2.68]}, "guest's distance from the site, Å": 0.14, "largest move of a host atom, Å": 0.35, "strain energy of the fixed cell, eV": 0.27, "atoms around the guest (x y z from it, Å)": "Ni 0.72 -2.09 1.17; Ni 0.72 2.09 1.17; Ni -1.30 -2.06 -0.83; Ni -1.30 2.06 -0.83; Ni -0.93 0.00 2.41; Ni -0.16 0.00 -2.60; Ni 2.64 0.00 0.20; Ni -2.75 0.00 0.28; Ni 1.25 -1.99 -1.51; Ni 1.25 1.99 -1.51; Ni 1.66 0.00 2.66; Si -2.08 1.87 1.47; Si -2.08 -1.87 1.47; Si -2.43 0.00 -2.03; Si 2.37 0.00 -2.10"}}}, "compared": {"Ni-rich": {"lowest of these sites": {"r²SCAN": "Si site", "PBEsol": "Si site", "RPBE": "Si site", "optB86b-vdW": "Si site"}, "each route's highest saddle over the guest on its lowest site, eV": {"by Ni vacancies": {"r²SCAN": 4.25, "PBEsol": 4.74, "RPBE": 3.9, "optB86b-vdW": 4.31}}}, "Si-rich": {"lowest of these sites": {"r²SCAN": "Si site", "PBEsol": "Ni site", "RPBE": "Ni site", "optB86b-vdW": "Si site"}, "each route's highest saddle over the guest on its lowest site, or in a pair with a vacancy where that lies lower, eV": {"by Ni vacancies": {"r²SCAN": 2.4, "PBEsol": 2.49, "RPBE": 1.94, "optB86b-vdW": 2.15}}, "such a pair's depth under the lowest site, with its vacancy paid for and with no clusters, eV": {"on Ni sites": {"r²SCAN": 1.31, "PBEsol": 1.32, "RPBE": 0.96, "optB86b-vdW": 1.06}}}}, "notes_on_the_results": {"doubts": ["The route by Ni vacancies has doubts, which its own record lists."]}, "run_times": ["r²SCAN relaxation of the perfect supercell, in our DFT code (96 atoms): 31 s on 16 vCPUs (AMD EPYC).", "r²SCAN single points at the full cutoff, on the fine mesh with a search for lower electronic states, and on the coarse mesh, in our DFT code, 3 runs (96 atoms): 29 to 35 s each on one H100.", "single points in PBEsol, RPBE, optB86b-vdW, in our DFT code, 3 runs (96 atoms): 10 to 16 s each on one H100.", "relaxations of a reference crystal or molecule in each functional, in our DFT code, 8 runs (1 to 12 atoms): 6 to 52 s each on 8 vCPUs (AMD EPYC).", "a search for single sites' forms with the learned potential PET-OMat-S 1.0, which only proposes structures, 2 runs (96 atoms): 65 to 92 s each on 4 vCPUs (AMD EPYC).", "r²SCAN relaxations of one site, in our DFT code, 2 runs (96 atoms): 46 to 98 s each on 8 vCPUs (AMD EPYC 9755)."]}